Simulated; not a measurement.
{"formula": "C10H21NO3", "space_group": "P2_1", "property": "spin–orbit splittings at the band edges", "method": {"name": "r²SCAN with spin–orbit coupling", "program": "dft", "known_error": "In our tests on 11 semiconductors with no atom heavier than tellurium, r²SCAN's split-off energies were typically 5% under the measured ones (in Carrier and Wei, arXiv:cond-mat/0403409), while its gaps are usually too narrow, and its spin splittings have had only one test against measurement (Sakano et al., arXiv:1205.3005)."}, "notes": ["The bands, and so the gap, were made self-consistent with spin–orbit coupling, with no atom moved.", "Coordinates of k are in the reciprocal axes of the conventional cell.", "The remaining notes are on the crystal's structure and ground state.", "In a crystal of molecules, the gap in r²SCAN+rVV10 was typically 35 to 45% narrower than by G₀W₀ in our tests."], "values": {"r²SCAN_gap_without_the_coupling_eV": 5.55, "r²SCAN_gap_with_the_coupling_eV": 5.55, "valence_top_at": "near k = (0.17, 0, 0.33)", "conduction_bottom_at": "Γ", "valence_spin_splitting_meV": 2, "valence_spin_splitting_coefficient_α_eV_Å": "under 0.05", "conduction_spin_splitting_meV": 0, "conduction_spin_splitting_coefficient_α_eV_Å": "under 0.05"}, "structure": {"cell": {"a": 8.648, "b": 7.829, "c": 8.504, "beta": 115.33}, "sites": [["C", "2a", 0.0005, 0, 0.1781], ["C", "2a", 0.0584, 0.5886, 0.6941], ["C", "2a", 0.0841, 0.0501, 0.4891], ["C", "2a", 0.1138, 0.3433, 0.8907], ["C", "2a", 0.1973, 0.9171, 0.4604], ["C", "2a", 0.2356, 0.5101, 0.7349], ["C", "2a", 0.2566, 0.9004, 0.0358], ["C", "2a", 0.2589, 0.8303, 0.203], ["C", "2a", 0.2851, 0.4102, 0.9048], ["C", "2a", 0.4369, 0.7723, 0.3283], ["H", "2a", 0.0066, 0.5816, 0.9283], ["H", "2a", 0.0318, 1.0032, 0.5773], ["H", "2a", 0.0678, 0.726, 0.7154], ["H", "2a", 0.0705, 0.2384, 0.7966], ["H", "2a", 0.1207, 0.2978, 0.0145], ["H", "2a", 0.1286, 0.9386, 0.9432], ["H", "2a", 0.1587, 0.1651, 0.5449], ["H", "2a", 0.148, 0.7873, 0.4501], ["H", "2a", 0.173, 0.721, 0.1773], ["H", "2a", 0.1905, 0.3214, 0.295], ["H", "2a", 0.2243, 0.4232, 0.6299], ["H", "2a", 0.259, 0.5049, 0.3567], ["H", "2a", 0.3008, 0.8008, -0.0251], ["H", "2a", 0.3308, 0.9177, 0.5545], ["H", "2a", 0.3301, 0.6063, 0.7422], ["H", "2a", 0.3423, 0.0098, 0.0635], ["H", "2a", 0.3421, 0.4946, 1.0181], ["H", "2a", 0.3769, 0.3078, 0.9226], ["H", "2a", 0.4537, 0.1359, 0.4531], ["H", "2a", 0.4946, 0.7109, 0.2498], ["H", "2a", 0.5162, 0.8834, 0.3917], ["O", "2a", 0.1538, 0.4406, 0.2926], ["O", "2a", 0.2757, 0.1179, 0.3008], ["O", "2a", 0.4274, 0.6567, 0.4512], ["N", "2a", 0.1895, 0.9655, 0.2852]], "relaxed_in": "r²SCAN+rVV10", "starting_structure": "a measured one from the Crystallography Open Database"}, "ground_state": {"method": "r²SCAN+rVV10", "program": "dft", "energy_above_hull_meV_per_atom": 155, "magnetic_order": "none"}, "notes_on_the_results": {"notes": ["Without the coupling, neither edge is a threefold level that lies clear of the other bands, so no split-off energy is given.", "Spins at the valence edge: the band's two branches lie 1.9 meV apart. The edge lies 0.145 Å⁻¹ from the zone-boundary point k = (0, 0, 0.5), where time reversal makes them meet, and under 1 meV higher than the band there. Near that point they have no splitting that is linear in k, or one with a coefficient under 0.05 eV Å. The fit gives about 0.011, which is too small to be resolved here.", "Spins at the conduction edge: the band's two branches lie within 1 meV of each other. Near Γ they have no splitting that is linear in k, or one with a coefficient under 0.05 eV Å.", "The remaining notes are on the crystal's structure and ground state.", "Its volume ends 8% smaller than in the measured structure from which it began. The calculation leaves out thermal and zero-point expansion."]}, "run_times": {"this_property": ["r²SCAN single point, 2 runs (70 atoms): 15 s (3×3×3 k-mesh) and 17 s (72 k-points) on 16 vCPUs.", "r²SCAN single point with band energies, 2 runs (70 atoms, 3×3×3 k-mesh): 10 s (bands at 20 k-points) and 61 s (bands at 74 k-points) on 16 vCPUs.", "r²SCAN+SOC single point with band energies (70 atoms, 3×3×3 k-mesh, with a search for the band edges over many further k-points): 2.6 min on 16 vCPUs (Intel Xeon).", "Together these used 69 vCPU-minutes."]}}